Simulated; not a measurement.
{"material": "PbI₂ on TiNBr", "family": "stacked monolayers of unlike semiconductors", "design": {"first": "TiNBr", "second": "PbI2"}, "what": "The band offsets of one monolayer on another. The barrier for an electron is the second sheet's conduction edge less the first's, and for a hole the first's valence edge less the second's. Where a sheet's two faces are of different elements, the one named last faces the other sheet. A polar sheet's free structure may be given either way up. No sheet's stability was tested. Structures are Cartesian, in Å.", "method": "The programs are VASP 6.6.1 (our patched build r9) and our DFT code, both without spin polarisation. Each free sheet is relaxed in r²SCAN+rVV10 in VASP, within its structure type, after a rough relaxation in PBEsol. Its band edges against the vacuum are from HSE06 in VASP, plus a shift by spin–orbit coupling. Its r²SCAN edges, which are given for comparison, are also VASP's, without the coupling. For TiNBr, the spin–orbit shift is from r²SCAN in VASP. For PbI₂, the spin–orbit shift is the difference between HSE06's bands with and without the coupling, in our DFT code. That sheet's bands are then interpolated onto a finer k-mesh, with the help of r²SCAN's bands with the coupling, also from our DFT code. A slightly strained common cell gives the spacing, the binding and the dipole that joining makes, which is added to the offsets. The stack is relaxed in r²SCAN+rVV10 in VASP, with no dipole correction, and then in our DFT code, with a dipole correction, to forces of 0.03 eV/Å. Its binding and dipole are from single points in r²SCAN+rVV10 in our DFT code, with a dipole correction and without spin–orbit coupling. The common cell stands for a twisted or incommensurate stack, on which the spacing and binding depend. The sheets' mixing of states and screening of each other are left out, as are excitons, and an alloy is one ordered cell. The check against measurements used only VASP, with spin–orbit shifts from r²SCAN, so the steps in our DFT code are untested against measurement.", "check_against_measurements": {"summary": "No barrier for electrons was scored against a measurement in this family. Five between dichalcogenides of Mo, W or Pt were missed by 0.07 eV on average (Baranowski 2017, Li 2021, Catanzaro 2023, Zhao 2024, Zhang 2025). The one that was found for another sheet, from MoS₂ into BN, is converted from two measurements for holes that disagree (Xing 2020, Huberich 2026), and the calculation is 1.3 eV under their mean. The barrier for holes failed its check, mostly through doubtful measurements that it missed by up to 2.8 eV, as from WSe₂ into SnS₂ (Zribi 2019). It was 0.4 to 0.5 eV too small into BN from three dichalcogenides (Ulstrup 2019, Sushko 2020, Magorrian 2022), and 0.4 too large from MoSe₂ into PbI₂ (Xiao 2020). From WS₂ into GaS it is 0.97 eV, against 0.58 for stoichiometric GaS and 0.92 for a sulphur-poor film (Lu 2021). The least change below is a guess from those misses. No binding energy was checked.", "properties": {"barrier for electrons": {"bar": "unchecked", "least_change_taken_as_resolved": "0.6 eV"}}, "failed": {"barrier for holes": "an error in a change of 1.12 eV, against a bar of 0.35 and 1.07 for predicting no change, mostly through three doubtful measurements among nine"}}, "caution": "Some of these results are doubtful; see the notes after them.", "first": {"name": "TiNBr", "formula": "TiNBr", "structure_type": "rectangular, like FeOCl", "edges_against_the_facing_vacuum_eV": {"r2SCAN": {"valence": -6.545, "conduction": -5.611}, "HSE06": {"valence": -6.939, "conduction": -5.342}, "HSE06_with_spin_orbit_shift": {"valence": -6.931, "conduction": -5.334}}, "edges_in_this_cell's_zone": ["Γ", "Γ"], "gap_eV": 1.597, "least_direct_gap_eV": 1.597, "vacuum_rise_from_far_to_facing_side_eV": -0.0, "before_relaxing": {"symbols": ["Ti", "Ti", "N", "Br", "N", "Br"], "cell": [[3.349, 0.0, 0.0], [0.0, 3.927, 0.0], [0.0, 0.0, 19.49912]], "positions": [[0.0, 0.0, 10.41612], [1.6745, 1.9635, 9.083], [0.0, 1.9635, 10.16616], [1.6745, 0.0, 12.49912], [1.6745, 0.0, 9.33296], [0.0, 1.9635, 7.0]]}, "relaxed": {"symbols": ["Ti", "Ti", "N", "Br", "N", "Br"], "cell": [[3.354744, 0.0, 0.0], [0.0, 3.920715, 0.0], [0.0, 0.0, 19.479949]], "positions": [[0.0, 0.0, 10.496397], [1.677372, 1.960358, 8.983553], [0.0, 1.960358, 10.085304], [1.677372, 0.0, 12.479949], [1.677372, 0.0, 9.394645], [0.0, 1.960358, 7.0]]}}, "second": {"name": "PbI2", "formula": "PbI2", "structure_type": "octahedra, like CdI₂", "edges_against_the_facing_vacuum_eV": {"r2SCAN": {"valence": -6.648, "conduction": -3.652}, "HSE06": {"valence": -6.923, "conduction": -3.611}, "HSE06_with_spin_orbit_shift": {"valence": -6.747, "conduction": -4.297}}, "edges_in_this_cell's_zone": ["0.29 Å⁻¹ from Γ", "Γ"], "gap_eV": 2.45, "least_direct_gap_eV": 2.702, "vacuum_rise_from_far_to_facing_side_eV": 0.0, "before_relaxing": {"symbols": ["I", "Pb", "I"], "cell": [[4.4902, 0.0, 0.0], [-2.2451, 3.888627, 0.0], [0.0, 0.0, 17.543427]], "positions": [[0.0, 2.592418, 7.0], [0.0, 0.0, 8.771713], [2.2451, 1.296209, 10.543427]]}, "relaxed": {"symbols": ["I", "Pb", "I"], "cell": [[4.564774, 0.0, 0.0], [-2.282387, 3.95321, 0.0], [0.0, 0.0, 17.767776]], "positions": [[-0.0, 2.635473, 7.0], [-0.0, 0.0, 8.883888], [2.282387, 1.317737, 10.767776]]}}, "alignment": "type II, with electrons in TiNBr and holes in PbI₂, 1.41 eV apart", "barriers_from_first_into_second_eV": {"electron": 1.035, "hole": -0.183}, "stack": {"principal_strains": [[0.0194, -0.0155], [0.0162, -0.0183]], "spacing_A": 3.545, "rigid_binding_meV_per_A2": 9.4, "rise_of_second_sheet_by_the_dipole_eV": -0.002, "before_relaxing": {"symbols": ["Ti", "Ti", "N", "Br", "N", "Br", "Ti", "Ti", "N", "Br", "N", "Br", "Ti", "Ti", "N", "Br", "N", "Br", "Ti", "Ti", "N", "Br", "N", "Br", "Ti", "Ti", "N", "Br", "N", "Br", "Ti", "Ti", "N", "Br", "N", "Br", "Ti", "Ti", "N", "Br", "N", "Br", "Ti", "Ti", "N", "Br", "N", "Br", "Ti", "Ti", "N", "Br", "N", "Br", "Ti", "Ti", "N", "Br", "N", "Br", "Ti", "Ti", "N", "Br", "N", "Br", "Ti", "Ti", "N", "Br", "N", "Br", "Ti", "Ti", "N", "Br", "N", "Br", "Ti", "Ti", "N", "Br", "N", "Br", "Ti", "Ti", "N", "Br", "N", "Br", "I", "Pb", "I", "I", "Pb", "I", "I", "Pb", "I", "I", "Pb", "I", "I", "Pb", "I", "I", "Pb", "I", "I", "Pb", "I", "I", "Pb", "I", "I", "Pb", "I", "I", "Pb", "I", "I", "Pb", "I"], "cell": [[11.920742, 0.0, 0.0], [0.436993, 16.611123, 0.0], [0.0, 0.0, 26.757725]], "positions": [[0.349595, 13.288899, 10.496397], [2.292686, 11.627786, 8.983553], [2.336386, 13.288899, 10.085304], [0.305895, 11.627786, 12.479949], [0.305895, 11.627786, 9.394645], [2.336386, 13.288899, 7.0], [4.323175, 13.288899, 10.496397], [6.266267, 11.627786, 8.983553], [6.309966, 13.288899, 10.085304], [4.279476, 11.627786, 12.479949], [4.279476, 11.627786, 9.394645], [6.309966, 13.288899, 7.0], [8.296756, 13.288899, 10.496397], [10.239848, 11.627786, 8.983553], [10.283547, 13.288899, 10.085304], [8.253057, 11.627786, 12.479949], [8.253057, 11.627786, 9.394645], [10.283547, 13.288899, 7.0], [0.262196, 9.966674, 10.496397], [2.205288, 8.305562, 8.983553], [2.248987, 9.966674, 10.085304], [0.218497, 8.305562, 12.479949], [0.218497, 8.305562, 9.394645], [2.248987, 9.966674, 7.0], [4.235777, 9.966674, 10.496397], [6.178868, 8.305562, 8.983553], [6.222568, 9.966674, 10.085304], [4.192077, 8.305562, 12.479949], [4.192077, 8.305562, 9.394645], [6.222568, 9.966674, 7.0], [8.209357, 9.966674, 10.496397], [10.152449, 8.305562, 8.983553], [10.196148, 9.966674, 10.085304], [8.165658, 8.305562, 12.479949], [8.165658, 8.305562, 9.394645], [10.196148, 9.966674, 7.0], [0.174797, 6.644449, 10.496397], [2.117889, 4.983337, 8.983553], [2.161588, 6.644449, 10.085304], [0.131098, 4.983337, 12.479949], [0.131098, 4.983337, 9.394645], [2.161588, 6.644449, 7.0], [4.148378, 6.644449, 10.496397], [6.09147, 4.983337, 8.983553], [6.135169, 6.644449, 10.085304], [4.104679, 4.983337, 12.479949], [4.104679, 4.983337, 9.394645], [6.135169, 6.644449, 7.0], [8.121959, 6.644449, 10.496397], [10.06505, 4.983337, 8.983553], [10.10875, 6.644449, 10.085304], [8.078259, 4.983337, 12.479949], [8.078259, 4.983337, 9.394645], [10.10875, 6.644449, 7.0], [0.087399, 3.322225, 10.496397], [2.03049, 1.661112, 8.983553], [2.07419, 3.322225, 10.085304], [0.043699, 1.661112, 12.479949], [0.043699, 1.661112, 9.394645], [2.07419, 3.322225, 7.0], [4.060979, 3.322225, 10.496397], [6.004071, 1.661112, 8.983553], [6.04777, 3.322225, 10.085304], [4.01728, 1.661112, 12.479949], [4.01728, 1.661112, 9.394645], [6.04777, 3.322225, 7.0], [8.03456, 3.322225, 10.496397], [9.977652, 1.661112, 8.983553], [10.021351, 3.322225, 10.085304], [7.990861, 1.661112, 12.479949], [7.990861, 1.661112, 9.394645], [10.021351, 3.322225, 7.0], [0.0, 0.0, 10.496397], [2.380085, 14.950011, 8.983553], [1.986791, 0.0, 10.085304], [0.393294, 14.950011, 12.479949], [0.393294, 14.950011, 9.394645], [1.986791, 0.0, 7.0], [3.973581, 0.0, 10.496397], [6.353666, 14.950011, 8.983553], [5.960372, 0.0, 10.085304], [4.366875, 14.950011, 12.479949], [4.366875, 14.950011, 9.394645], [5.960372, 0.0, 7.0], [7.947161, 0.0, 10.496397], [10.327246, 14.950011, 8.983553], [9.933952, 0.0, 10.085304], [8.340456, 14.950011, 12.479949], [8.340456, 14.950011, 9.394645], [9.933952, 0.0, 7.0], [8.54849, 11.244082, 19.757725], [9.337171, 13.760919, 17.873837], [6.795286, 13.257551, 15.989949], [9.513014, 6.713776, 19.757725], [10.301695, 9.230613, 17.873837], [7.75981, 8.727245, 15.989949], [10.477538, 2.18347, 19.757725], [11.266218, 4.700306, 17.873837], [8.724334, 4.196939, 15.989949], [4.253402, 12.754185, 19.757725], [5.042082, 15.271021, 17.873837], [2.500198, 14.767653, 15.989949], [5.217926, 8.223878, 19.757725], [6.006606, 10.740715, 17.873837], [3.464721, 10.237347, 15.989949], [6.182449, 3.693572, 19.757725], [6.97113, 6.210408, 17.873837], [4.429245, 5.707041, 15.989949], [7.583967, 15.774389, 19.757725], [7.935653, 1.680102, 17.873837], [5.393769, 1.176734, 15.989949], [0.922837, 9.73398, 19.757725], [1.711517, 12.250817, 17.873837], [11.090375, 11.747449, 15.989949], [1.887361, 5.203674, 19.757725], [2.676041, 7.720511, 17.873837], [12.054899, 7.217143, 15.989949], [2.851885, 0.673368, 19.757725], [3.640565, 3.190204, 17.873837], [1.09868, 2.686837, 15.989949], [11.879055, 14.264287, 19.757725], [0.31, 0.17, 17.873837], [10.125851, 16.277755, 15.989949]]}, "relaxed": {"symbols": ["Ti", "Ti", "N", "Br", "N", "Br", "Ti", "Ti", "N", "Br", "N", "Br", "Ti", "Ti", "N", "Br", "N", "Br", "Ti", "Ti", "N", "Br", "N", "Br", "Ti", "Ti", "N", "Br", "N", "Br", "Ti", "Ti", "N", "Br", "N", "Br", "Ti", "Ti", "N", "Br", "N", "Br", "Ti", "Ti", "N", "Br", "N", "Br", "Ti", "Ti", "N", "Br", "N", "Br", "Ti", "Ti", "N", "Br", "N", "Br", "Ti", "Ti", "N", "Br", "N", "Br", "Ti", "Ti", "N", "Br", "N", "Br", "Ti", "Ti", "N", "Br", "N", "Br", "Ti", "Ti", "N", "Br", "N", "Br", "Ti", "Ti", "N", "Br", "N", "Br", "I", "Pb", "I", "I", "Pb", "I", "I", "Pb", "I", "I", "Pb", "I", "I", "Pb", "I", "I", "Pb", "I", "I", "Pb", "I", "I", "Pb", "I", "I", "Pb", "I", "I", "Pb", "I", "I", "Pb", "I"], "cell": [[11.920742, 0.0, 0.0], [0.436993, 16.611123, 0.0], [0.0, 0.0, 26.89797]], "positions": [[0.351086, 13.282851, 10.507638], [2.296237, 11.623657, 9.026246], [2.338608, 13.284595, 10.128664], [0.367626, 11.619705, 12.485276], [0.30722, 11.625502, 9.402678], [2.340749, 13.285242, 7.039538], [4.324576, 13.284405, 10.514876], [6.266605, 11.623914, 9.030874], [6.311041, 13.28315, 10.132813], [4.296639, 11.628077, 12.505702], [4.281183, 11.622804, 9.415973], [6.311324, 13.285688, 7.044503], [8.297236, 13.281967, 10.519441], [10.239813, 11.625386, 9.025508], [10.283378, 13.281975, 10.131809], [8.275242, 11.611235, 12.507685], [8.253094, 11.624924, 9.412944], [10.277698, 13.288001, 7.041114], [0.26437, 9.961829, 10.499277], [2.206069, 8.29975, 9.024223], [2.251559, 9.961395, 10.123165], [0.214412, 8.31176, 12.490773], [0.219367, 8.29852, 9.403625], [2.255021, 9.96267, 7.036323], [4.236981, 9.960666, 10.514151], [6.176451, 8.30273, 9.020964], [6.2236, 9.960013, 10.127491], [4.203502, 8.293771, 12.506511], [4.191354, 8.301836, 9.411293], [6.21803, 9.96608, 7.037131], [8.212179, 9.959432, 10.502704], [10.153667, 8.300553, 9.017497], [10.198642, 9.961181, 10.118932], [8.192635, 8.292133, 12.475602], [8.164954, 8.302883, 9.395271], [10.196438, 9.964651, 7.032057], [12.092672, 6.640604, 10.508873], [2.11267, 4.978463, 9.024733], [2.159551, 6.639382, 10.125917], [12.041429, 4.981533, 12.510382], [12.048662, 4.977353, 9.414097], [2.158655, 6.639184, 7.035691], [4.147497, 6.638011, 10.505279], [6.087462, 4.976555, 9.01883], [6.132776, 6.638865, 10.116303], [4.091966, 4.969695, 12.485636], [4.100327, 4.978823, 9.401922], [6.128639, 6.64026, 7.030464], [8.119634, 6.63966, 10.492094], [10.063818, 4.975536, 9.024182], [10.107304, 6.63992, 10.11836], [8.040494, 4.990404, 12.484644], [8.075627, 4.974112, 9.399845], [10.11259, 6.636505, 7.031515], [0.082996, 3.317496, 10.51561], [2.024077, 1.654467, 9.027851], [2.067893, 3.317001, 10.123993], [11.9348, 1.649962, 12.503537], [11.959474, 1.655596, 9.416237], [2.064184, 3.315981, 7.037377], [4.054888, 3.317044, 10.50059], [6.001754, 1.653658, 9.029245], [6.042245, 3.317617, 10.123326], [3.95912, 1.662257, 12.491794], [4.013205, 1.652962, 9.405707], [6.046209, 3.312919, 7.034799], [8.028625, 3.319504, 10.509696], [9.973449, 1.655329, 9.033449], [10.016973, 3.318537, 10.130828], [7.978898, 1.663748, 12.514009], [7.987595, 1.654561, 9.418436], [10.020595, 3.312733, 7.040218], [11.916413, -0.006337, 10.51456], [2.379153, 14.94519, 9.030689], [2.419249, 16.605326, 10.13055], [12.290267, 14.940252, 12.504309], [12.311917, 14.945094, 9.412462], [2.418287, 16.605463, 7.040375], [4.406845, 16.607246, 10.510999], [6.354029, 14.94505, 9.034887], [5.958071, -0.003434, 10.13401], [4.398463, 14.949455, 12.504775], [4.366429, 14.945569, 9.414458], [6.400269, 16.603001, 7.043519], [7.943891, -0.004022, 10.522243], [10.323658, 14.945448, 9.034193], [9.929629, -0.005514, 10.133823], [8.332026, 14.943117, 12.512853], [8.33891, 14.94499, 9.42319], [9.927398, -0.005321, 7.045463], [8.547567, 11.353034, 19.76846], [9.298409, 13.791415, 17.774813], [6.701229, 13.228399, 15.90857], [9.602959, 6.717068, 19.939574], [10.295965, 9.244457, 18.02865], [7.725494, 8.716015, 16.158914], [10.551219, 2.088002, 19.803127], [11.309952, 4.698475, 18.040544], [8.743798, 4.260497, 16.144289], [4.236881, 12.816843, 19.734225], [5.028104, 15.276555, 17.790071], [2.438284, 14.753494, 15.924102], [5.280146, 8.295907, 19.888805], [5.97183, 10.774402, 17.908688], [3.384266, 10.180104, 16.04712], [6.26007, 3.620867, 19.859611], [7.006506, 6.220464, 18.080537], [4.454982, 5.800418, 16.164638], [7.582417, 15.734949, 19.712567], [7.969974, 1.672268, 17.901891], [5.411415, 1.235784, 15.997911], [0.966253, 9.823542, 19.86207], [1.676344, 12.263493, 17.851683], [10.991878, 11.678966, 16.020996], [1.995702, 5.161832, 19.895429], [2.68441, 7.741249, 18.04702], [12.028244, 7.216941, 16.170476], [2.876946, 0.627264, 19.716501], [3.689436, 3.20237, 17.941934], [1.1207, 2.815361, 16.038921], [11.861386, 14.303244, 19.67104], [0.317251, 0.192402, 17.791734], [10.091499, 16.345139, 15.904813]]}}, "notes_on_the_results": {"warnings": ["One barrier is too near zero for this method to settle the type of alignment."]}, "run_times": ["HSE06 bands of a free sheet in our DFT code, on 12×12 k-points (3 atoms): 80 s on 16 vCPUs (Intel Xeon).", "HSE06 bands of a free sheet with spin–orbit coupling in our DFT code, on 12×12 k-points (3 atoms): 552 s on 16 vCPUs (Intel Xeon).", "r²SCAN bands of a free sheet with spin–orbit coupling in our DFT code, on 24×24 k-points (3 atoms): 36 s on 16 vCPUs (Intel Xeon).", "relaxation in r²SCAN+rVV10, in our DFT code (123 atoms): 112 s on 16 vCPUs (AMD EPYC).", "single point in r²SCAN+rVV10, in our DFT code, 3 runs (33 to 123 atoms): 23 to 157 s each on 16 vCPUs (AMD EPYC, Intel Xeon)."]}